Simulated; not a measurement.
{"formula": "SrB6", "space_group": "Pm-3m", "property": "relaxed structure and ground state", "method": {"name": "vdW-DF2", "program": "VASP 6.6.1", "in_general": "The crystal is relaxed with density functional theory in VASP, a plane-wave PAW code, using vdW-DF2, a nonlocal van der Waals functional, with spin. DFT starts from a learned potential's guess (PET-MAD or PET-OMat) where that lies near the starting structure, and from the starting structure too where the guess goes far. A few collinear magnetic orders are tried wherever a moment survives, and the relaxation keeps the starting symmetry unless such an order lowers it. All this is at 0 K, for perfectly ordered crystals, without zero-point energy, spin–orbit coupling or a Hubbard U. VASP gives the energies, forces and stresses, and our own optimiser moves the atoms and the cell, with the stress corrected for the finite cutoff."}, "structure": {"cell": {"a": 4.218}, "sites": [["Sr", "1a", 0, 0, 0], ["B", "6f", 0.2036, 0.5, 0.5]], "relaxed_in": "vdW-DF2", "starting_structure": "a measured one from the Crystallography Open Database", "before_relaxation": {"space_group": "Pm-3m", "cell": {"a": 4.19}, "sites": [["Sr", "1a", 0, 0, 0], ["B", "6f", 0.207, 0.5, 0.5]]}}, "values": {"volume_Å3_per_atom": 10.72, "density_g_per_cm3": 3.37, "formation_energy_eV_per_atom": -0.517, "band_gap_eV": 0.11, "least_direct_gap_eV": 0.11, "magnetic_order": "none"}, "measured": ["Measured at an unlisted temperature: a = 4.190 Å (Wyckoff, The Structure of Crystals, supplement to the second edition, 1935; COD 5910016). Cells that old were often given in kX units, and so may be 0.2% too short. The relaxed volume is 2.0% larger. In the measured cell, the relaxed fractional coordinates put every atom within 0.02 Å of its measured place."], "notes_on_the_results": {"notes": ["Relaxed SrB₆: space group Pm-3m, 7 atoms in the primitive cell, 10.72 Å³ per atom, 3.37 g/cm³", "Neighbours: Sr has 24 B at 3.10 Å. B has 5 B (1 at 1.72 and 4 at 1.77 Å) and 4 Sr at 3.10 Å.", "Formation energy: −0.517 eV per atom, from fcc Sr (space group Fm-3m) and α-rhombohedral B (space group R-3m).", "Magnetism: no moments survive from a start with parallel spins.", "Band gap (vdW-DF2): 0.11 eV, direct, at X."]}, "run_times": {"this_calculation": ["The learned potential PET-MAD, first guess at the structure, which DFT may not use (7 atoms): 11 s on 4 vCPUs (Intel Xeon).", "VASP, vdW-DF2 single point, 2 runs (7 atoms): 15 s (54 k-points, spin-polarised, light settings) and 16 s (256 k-points) on 16 vCPUs (Intel Xeon).", "The learned potential PET-OMat, finite-difference Hessian to precondition DFT's relaxation (7 atoms): 8 s on 4 vCPUs (Intel Xeon).", "VASP, vdW-DF2 relaxation (7 atoms, 108 k-points, 4 steps): 36 s on 16 vCPUs (AMD EPYC).", "VASP, vdW-DF2 single point with band energies (7 atoms, 256 k-points, bands at 98 k-points): 24 s on 16 vCPUs (AMD EPYC).", "Together these used 26 vCPU-minutes."]}}